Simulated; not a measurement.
{"property": "binding of a point defect to a dislocation", "host": "Si", "host_structure": "diamond-cubic", "dislocation": "Frank partial of vacancy type", "burgers_vector": "1/3⟨111⟩, 3.14 Å long", "line": "⟨110⟩", "fault_plane": "{111}", "form": "5/7 ring, with every atom fourfold (rings as seen along the line), which in r²SCAN lies 0.07 eV/Å above the lowest form found", "defect": "interstitial Mn", "series": ["Interstitials at the Frank partial of vacancy type in Si, by defect", "Interstitial Mn at the dislocations of Si, by dislocation", "Interstitial Mn at the Frank partial of vacancy type in diamond-cubic elements, by host"], "definition": "The defect's energy in the perfect crystal less that at its best place found at the core, each over the same cell without it, so that a positive value means attraction. The defect is defined by the atoms added and removed, and may take any shape. The main value has the Fermi level at the middle of each method's own gap, and on each side the charge that HSE06 makes stable there, among those found. The cores' own bands keep their filling.", "cell": "A periodic cell of 616 atoms, 15.4 Å long along the line, has two straight dislocations of opposite sign, joined by a ribbon of intrinsic stacking fault. Each lies 16 Å from the nearest other, and the cell was strained to cancel its mean stress, except along the line. One dislocation takes the defect.", "method": "Plane-wave PAW DFT in our DFT code, at 0 K, with no vibrations or spin–orbit coupling. Every run has a cutoff of 330 eV (the middle of its fade, and below the program's default for many elements) and Gaussian smearing of 0.01 eV. r²SCAN relaxed the structures, at its own lattice. The values in HSE06 and a dielectric-dependent r²SCAN hybrid (8.5% exact exchange, which is 1/ε∞ in r²SCAN) are single points on those. Each supercell's energy follows our DFT code's search for lower electronic states, magnetic ones included. The reference is a perfect supercell of 576 atoms with the same length along the line. Forces are under 0.02 eV/Å, at the k-point (¼, ¼, ¼). Charged cells have Kumagai and Oba's correction, with r²SCAN's static permittivity (a mean of 11.7), and the two cells are aligned by the potential at the atoms farthest from the cores. A charge counts only where our own test finds its carriers bound to the defect, and not spread through the cell or along a core. A carrier that only a hybrid's own relaxation would trap is missed.", "search": "At the core the learned potential PET-OMat made 96 relaxations, from unlike hollows and other places and from random leaps. At each charge of the main search another learned potential relaxed 76 starts. In 168 more in all, the interstitial had changed places with a near atom. DFT relaxed 20 structures: the lowest of those, and at other charges its own lowest. The perfect crystal was searched likewise, with 3 in DFT.", "known_errors": "This kind of calculation missed its small check against measurements. In Si, r²SCAN binds neutral O 44% and neutral B 90% more strongly than measured, and neutral Au 53% more weakly, though measurements average over sites. A weaker check of sites, mostly against images of nitride alloys, passed with 9 of 10: in eight cases in GaN, AlN and diamond (four from one experiment) r²SCAN puts the solute on the observed side of the core, as its size alone would, and in GaN it picks the dislocation that gathers more Al, but not the one that gathers more Mg. Binding energies in other hosts, and the charge levels, are unchecked. In 15 repeats, a cell with 1.8 times the atoms changed r²SCAN's binding by 0.025 eV (3%) on average, and by up to 0.08 eV (20%) for a charged dopant in GaAs. In 5, a longer line changed it by 0.016 eV (1%) on average. In 29 random cases, two searches from different seeds, one twice as wide and neither with exchanges of atoms, gave main values within 0.05 eV in 25. For a vacancy and an interstitial in SiC they differed by 0.6 and 0.7 eV (19 and 66%). In 6 cases the energy at some charge differed by over 0.1 eV, so the other charges and the levels are less sure. On 67 bindings in 14 semiconductors, r²SCAN in VASP differed by 0.024 eV (2%) on average, and at most by 0.18 eV (43%), for Cu in InP. That leaves out five in which VASP ended in another spin state, and those in which it gave no value. In 58 tests of r²SCAN, PBEsol and RPBE on small cells, these settings gave forces within 0.5% of those at 600 eV with the default cores.", "charge": {"at_the_core": 1, "in_the_perfect_crystal": 1}, "binding_energy_eV": {"r²SCAN": 0.71, "HSE06": 0.73, "dielectric-dependent r²SCAN hybrid": 0.74}, "agreement": "All find attraction. They span 0.03 eV, or 4% of their mean size.", "by_charge": {"+3": {"r²SCAN at the core": "leaves holes in a band", "r²SCAN in the perfect crystal": "not calculated"}, "+2": {"r²SCAN at the core": "10 Si at 2.50–3.11 Å, 5.0 μB, but not stable while the clean core is neutral, so the core itself may hold these carriers", "r²SCAN in the perfect crystal": "10 Si at 2.46–2.77 Å, 5.0 μB"}, "+1": {"r²SCAN at the core": "8 Si at 2.37–2.80 Å, 4.0 μB", "r²SCAN in the perfect crystal": "10 Si at 2.42–2.80 Å, 4.0 μB", "binding_eV": {"r²SCAN": 0.71, "HSE06": 0.73}}, "0": {"r²SCAN at the core": "8 Si at 2.38–2.93 Å, 3.0 μB", "r²SCAN in the perfect crystal": "10 Si at 2.41–2.79 Å, 3.0 μB", "binding_eV": {"r²SCAN": 0.93, "HSE06": 1.03}}, "−1": {"r²SCAN at the core": "leaves electrons in a band", "r²SCAN in the perfect crystal": "not calculated"}}, "charge_levels": {"about": "Transitions between the charges that count, in eV above the perfect crystal's valence edge, so with no shallow, hydrogen-like ones. HSE06 has only the charges that r²SCAN makes stable, or nearly so, in or near its gap, at the core or in the crystal. The core's are given only within the window in which the clean core stays neutral, as judged by the clean array's bands and by opening a bond to trap two carriers.", "r²SCAN": {"crystal's_gap": 0.77, "in_the_perfect_crystal": {"+2/+1": 0.04, "+1/0": 0.47}, "window": [0.15, 0.54], "at_the_core": {"+1/0": 0.26}, "binding_eV_with_the_Fermi_level_at_the_window's_ends": [0.71, 0.93]}, "HSE06": {"crystal's_gap": 1.15, "in_the_perfect_crystal": {"+2/+1": 0.4, "+1/0": 0.99}, "window": [0.17, 0.92], "at_the_core": {"+1/0": 0.68}, "binding_eV_with_the_Fermi_level_at_the_window's_ends": [0.5, 0.96]}}, "by_place": {"about": "r²SCAN's binding at each unlike place that it relaxed, with the charge +1 there and in the perfect crystal. It leaves out 1 where the defect didn't hold that charge or the other dislocation changed, which may be lower.", "columns": ["x from the core's middle (Å)", "y", "the clean site's volume (% over the crystal's)", "nearest atoms", "binding (eV)"], "rows": [[1.6, 1.2, 5.0, "8 Si at 2.37–2.80 Å", 0.71], [0.9, -2.1, 4.4, "7 Si at 2.36–2.81 Å", 0.71], [1.7, 1.3, 5.0, "7 Si at 2.36–2.88 Å", 0.7], [1.4, -1.0, 2.5, "5 Si at 2.37–2.63 Å", 0.63], [0.4, 2.2, 0.3, "9 Si at 2.42–2.97 Å", 0.61], [-0.4, -2.3, 1.3, "8 Si at 2.41–2.91 Å", 0.56]]}, "structures_in_r²SCAN": {"about": "Of the main states. Atoms are given in Å from the guest, with z along the line, and at the core y normal to {111}. The crystal's nearest neighbours are 2.36 Å apart. An interstitial's clean site is the six nearest atoms of the clean cell. A Löwdin charge depends on its basis, and suits only a comparison of the two places.", "clean_core": {"period_ang": 3.85, "in_7.70_ang_of_line": {"rings_of_3_4_5_or_7_atoms": {"5": 4, "7": 6}, "atoms_without_their_four_usual_neighbours": {}}, "shortest_and_longest_bonds_ang": {"Si–Si": [2.26, 2.56]}, "least_and_greatest_bond_angle_deg": [85, 134]}, "at_the_core": {"ang_from_the_core's_middle": 2.0, "side": "away from the extra half-plane (stretched)", "clean_site's_Voronoi_volume_percent_over_the_crystal's": 5.0, "electron's_potential_energy_at_the_clean_site_over_the_far_atoms'_eV": -0.23, "nearest_atoms": "8 Si at 2.37–2.80 Å", "host_atoms_that_moved_over_0.3_bonds": 0, "Lowdin_charge_e": 0.84, "moment_added_to_the_cell_muB": 4.0, "guest's_Hirshfeld_moment_muB": 3.41, "charge_correction_eV": 0.06, "atoms": ["Mn 0.00 0.00 0.00", "Si 0.06 -2.31 -0.52", "Si 1.28 -1.09 1.72", "Si -2.48 -0.09 0.57", "Si 0.05 2.58 0.11", "Si 1.05 1.46 -1.93", "Si -1.93 -1.34 -1.38", "Si 1.08 1.50 2.01", "Si 1.16 -1.16 -2.26", "Si -2.26 2.23 0.28", "Si -1.88 -1.35 2.56", "Si 0.16 -2.14 3.50", "Si -2.52 -0.07 -3.33"]}, "in_the_perfect_crystal": {"nearest_atoms": "10 Si at 2.42–2.80 Å", "host_atoms_that_moved_over_0.3_bonds": 0, "Lowdin_charge_e": 0.8, "moment_added_to_the_cell_muB": 4.0, "guest's_Hirshfeld_moment_muB": 3.27, "charge_correction_eV": 0.07, "atoms": ["Mn 0.00 0.00 0.00", "Si -1.14 0.81 1.98", "Si 2.30 0.85 0.06", "Si -1.20 0.85 -1.96", "Si -0.03 -2.45 0.06", "Si 1.10 1.57 -1.90", "Si -1.12 -1.56 -1.90", "Si 2.20 -1.56 0.02", "Si -2.28 1.61 0.01", "Si -1.15 -1.61 1.98", "Si 1.13 1.62 1.98"]}}, "run_times": ["r²SCAN relaxation of the host alone in the dipole's cell, with a search for lower electronic states, in our DFT code (616 atoms): 462 s on 32 vCPUs (AMD EPYC).", "a search of a defect's sites and shapes, with the learned potential PET-OMat, 2 runs (576 to 616 atoms): 254 to 344 s each on 16 vCPUs (AMD EPYC).", "r²SCAN relaxation of the defect in the dipole's cell, with a search for lower electronic states, in our DFT code, 20 runs (617 atoms): 54 to 115 s each on one H100.", "relaxations with a learned potential, and not DFT, 16 runs (577 to 617 atoms): 2 to 16 s each on one shared H100.", "HSE06 single point of the defect in the dipole's cell, with a search for lower electronic states, in our DFT code, 3 runs (617 atoms): 71 to 161 s each on one H100.", "HSE06 single point of the host alone in the dipole's cell, with a search for lower electronic states, in our DFT code (616 atoms): 51 s on one H200.", "r²SCAN relaxation of carriers that the clean core traps, in the dipole's cell, with a search for lower electronic states, in our DFT code, 2 runs (616 atoms): 401 to 707 s each on 32 vCPUs (AMD EPYC).", "dielectric-dependent r²SCAN hybrid single point of the defect in the dipole's cell, with a search for lower electronic states, in our DFT code (617 atoms): 159 s on one H100.", "dielectric-dependent r²SCAN hybrid single point of the host alone in the dipole's cell, with a search for lower electronic states, in our DFT code (616 atoms): 67 s on one H200.", "r²SCAN relaxation of the host alone in the perfect supercell, with a search for lower electronic states, in our DFT code (576 atoms): 321 s on 32 vCPUs (AMD EPYC).", "r²SCAN relaxation of the defect in the perfect supercell, with a search for lower electronic states, in our DFT code, 3 runs (577 atoms): 62 to 88 s each on one H100.", "HSE06 single point of the defect in the perfect supercell, with a search for lower electronic states, in our DFT code, 3 runs (577 atoms): 109 to 191 s each on one H100.", "HSE06 single point of the host alone in the perfect supercell, with a search for lower electronic states, in our DFT code (576 atoms): 47 s on one H100.", "dielectric-dependent r²SCAN hybrid single point of the defect in the perfect supercell, with a search for lower electronic states, in our DFT code (577 atoms): 173 s on one H100.", "dielectric-dependent r²SCAN hybrid single point of the host alone in the perfect supercell, with a search for lower electronic states, in our DFT code (576 atoms): 56 s on one H200."]}